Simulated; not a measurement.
{"formula": "Y3PdAg", "space_group": "P-1", "property": "plasma frequency and Fermi velocity", "method": {"name": "r²SCAN", "program": "The DFT code and BoltzTraP2 26.3.1", "known_error": "In our tests on 28 metals, its plasma frequencies missed the measured ones by 13% in the median and were mostly too high, most of all in the magnets Fe and FeSn, at 1.7 and 2.6 times the measured."}, "notes": ["BoltzTraP2 interpolated the bands from 3530 irreducible k-points. The sums over the Fermi surface are at 300 K, without spin–orbit coupling. The plasma frequency is Drude's, unscreened. All electrons are taken to have one mean free path λ, which isn't calculated. Correlations that make electrons heavier are left out."], "structure": {"cell": {"a": 5.483, "b": 6.436, "c": 8.233, "alpha": 97.9, "beta": 100.7, "gamma": 113.45}, "sites": [["Y", "2i", 0.0506, 0.1825, 0.324], ["Y", "2i", 0.2997, 0.4648, 0.7408], ["Y", "2i", 0.3082, 0.8141, 0.1189], ["Pd", "2i", 0.2268, 0.2109, 0.0008], ["Ag", "2i", 0.3587, 0.7564, 0.4759]], "relaxed_in": "r²SCAN", "starting_structure": "a calculated one from the Alexandria database"}, "values": {"plasma_frequency_eV": 2.33, "rms_fermi_velocity_1e5_m_per_s": 2.5, "resistivity_times_mean_free_path_1e-16_ohm_m2": 24.2, "lowest_plasma_frequency_eV": 2.07, "highest_plasma_frequency_eV": 2.59, "resistivity_times_mean_free_path_along_best_axis_1e-16_ohm_m2": 20.4, "resistivity_times_mean_free_path_along_worst_axis_1e-16_ohm_m2": 29.2}, "ground_state": {"method": "r²SCAN", "program": "dft", "energy_above_hull_meV_per_atom": 91, "magnetic_order": "none"}, "notes_on_the_results": {"notes": ["The plasma frequency is 2.59 eV at 18° from the normal to the ac plane, 2.31 at 15° from [10−1] and 2.07 at 13° from [1−11], with a root mean square of 2.33. On their own k-mesh, these sums have 0.85 states per eV and atom at the Fermi level.", "The resistivity times λ is 20.4 × 10⁻¹⁶ Ω m² at 7° from [110], 24.6 at 3° from [1−1−1] and 29.2 at 10° from [101], with a harmonic mean of 24.2."]}, "run_times": {"this_property": ["r²SCAN single point with band energies, 9 runs (10 atoms, 196 k-points): from 18 s (bands at 158 k-points) to 43 s (bands at 1,176 k-points) on 16 vCPUs, summing to 4.3 min.", "BoltzTraP2, band interpolation and Boltzmann transport, 3 runs (10 atoms, 8 bands): from 3 s (158 irreducible k-points) to 7 s (1,192 irreducible k-points) on 4 vCPUs (AMD EPYC), summing to 13 s.", "BoltzTraP2, band interpolation and Boltzmann transport (10 atoms, 8 bands, 3,530 irreducible k-points): 26 s on 32 vCPUs (Intel Xeon).", "Together these used 83 vCPU-minutes."]}}